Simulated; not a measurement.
{"material": "amorphous Ti₀.₈Zr₀.₂O₂ on Ge", "family": "amorphous insulators on silicon, germanium and other cubic channels", "design": {"channel": "Ge", "host": "Ti", "guest": "Zr", "share": 0.2, "nitrogen": 0}, "what": "one cell of amorphous Ti₀.₈Zr₀.₂O₂", "formula": "Ti28Zr7O70", "method": "Quenched from the melt with the learned potential PET-MAD, which also gave the vibrations, and relaxed with its cell in r²SCAN (our DFT code). The gap with vibrations is from one snapshot, so its difference from the gap at rest is noisy. A gap is at Γ. It passes over one filled level for every 20 anions, and up to as many empty ones that are spread over fewer than ten atoms. The number of empty levels that are passed over is 1 in r²SCAN, 0 in HSE06, and in dielectric-dependent PBE0 0 at rest and 2 in the snapshot. So those four gaps may not all end on the same level. With no empty level passed over in each, and the same filled ones, the gaps would be 3.41, 4.62, 5.01 and 4.50 eV. Our DFT code is version 0.2.0, and VASP is version 6.6.1, in our patched build r10. PET-MAD gives forces in two ways, as the gradient of its energy and by a quicker direct prediction, which needn't agree with it. This cell was quenched with the gradient, and the glasses in the method's own check against measurements with the direct forces. The optical permittivity is from r²SCAN in VASP.", "check_against_measurements": {"summary": "This method failed its check, against internal photoemission from one group on 12 channels and photoemission from seven groups on silicon. Between channels, a change in the insulator's conduction edge over the channel's valence edge was 0.68 eV off (root mean square), where 0.5 was allowed and predicting no change gives 0.70. A change of insulator was 0.69 eV off for electrons, against 0.64, and 0.87 for holes, against 0.92. Without silica, both were about twice as far off as predicting no change. Against internal photoemission, the conduction edges of insulators other than silica lay 0.5 eV too low on silicon, on average, and 0.5 eV too high on germanium. Barriers for holes were 0.7 eV too high on average, and Al₂O₃'s and HfO₂'s on silicon 0.9 to 2.3 eV too high. Nine of the alloy channels weren't compared, SiGe among them. The channel's gap, which the barrier for electrons subtracts, is unchecked, as are the density, the permittivity and the bonds.", "properties": {}}, "caveats": ["By our own rule, a cell is partly crystallised if its cations' strongest Bragg peak is over half a perfect crystal's. Glassy ones have 0.15 to 0.4 of it, and some lie between.", "The hybrid's gaps of these glasses can miss those of real films by about 2 eV either way. Silica's is 9.9 eV against a measured 8.9 (Afanas'ev and Stesmans, 2000)."], "quench_ps": 13.8, "partly_crystallised": false, "density_g_cm3": 3.743, "optical_permittivity_zz": 4.737, "gap_ev": {"r2scan": 3.52, "hse06": 4.622, "dielectric_dependent_pbe0": 5.012, "dielectric_dependent_pbe0_with_vibrations": 4.741}, "cations": {"Ti": {"anions_around": 5.321, "median_bond_angstrom": 1.935}, "Zr": {"anions_around": 6.714, "median_bond_angstrom": 2.134}}, "largest_force_left_ev_angstrom": 0.026, "structure_from_learned_potential": {"lattice_angstrom": [[11.325, 0.0, 0.0], [0.0, 11.325, 0.0], [0.0, 0.0, 11.325]], "sites_fractional": [["Ti", 0.7481, 0.9328, 0.8524], ["O", 0.3705, 0.0712, 0.641], ["O", 0.223, 0.1018, 0.8945], ["Ti", 0.3686, 0.0103, 0.4832], ["O", 0.0248, 0.7937, 0.9826], ["O", 0.3968, 0.2764, 0.0174], ["O", 0.1008, 0.7372, 0.5786], ["O", 0.765, 0.0871, 0.7626], ["O", 0.9917, 0.5221, 0.9442], ["O", 0.6003, 0.2382, 0.8481], ["O", 0.8269, 0.6002, 0.0681], ["O", 0.3087, 0.3765, 0.5105], ["O", 0.6214, 0.3743, 0.1137], ["O", 0.189, 0.6317, 0.7703], ["Zr", 0.1636, 0.8189, 0.4305], ["Ti", 0.1176, 0.3461, 0.5555], ["Zr", 0.7355, 0.2644, 0.1835], ["O", 0.9023, 0.9271, 0.1605], ["Ti", 0.7992, 0.6015, 0.4433], ["Ti", 0.9336, 0.5364, 0.1699], ["O", 0.3535, 0.2677, 0.7864], ["Ti", 0.0324, 0.8253, 0.1386], ["Ti", 0.9826, 0.8367, 0.8311], ["O", 0.6179, 0.8854, 0.7684], ["O", 0.3243, 0.6747, 0.5725], ["O", 0.8047, 0.7814, 0.8937], ["O", 0.9174, 0.9818, 0.9066], ["Ti", 0.6753, 0.2112, 0.7101], ["O", 0.8857, 0.3699, 0.2051], ["O", 0.5122, 0.3992, 0.7043], ["O", 0.7142, 0.2424, 0.3706], ["O", 0.1275, 0.2848, 0.3894], ["Ti", 0.4947, 0.6594, 0.549], ["Ti", 0.037, 0.5937, 0.6455], ["O", 0.7388, 0.3595, 0.6595], ["Zr", 0.0501, 0.2811, 0.2262], ["O", 0.9585, 0.3232, 0.5318], ["O", 0.0569, 0.6679, 0.1735], ["O", 0.5145, 0.8008, 0.4853], ["Ti", 0.4707, 0.3336, 0.8646], ["Ti", 0.3138, 0.8882, 0.1766], ["O", 0.0289, 0.8644, 0.3291], ["Ti", 0.8039, 0.3248, 0.5081], ["Ti", 0.2261, 0.2219, 0.9998], ["Ti", 0.5807, 0.9852, 0.121], ["Zr", 0.9287, 0.0729, 0.0538], ["O", 0.0722, 0.4453, 0.7202], ["Ti", 0.2963, 0.293, 0.3359], ["O", 0.1956, 0.224, 0.6308], ["O", 0.7497, 0.987, 0.3895], ["Zr", 0.1991, 0.0568, 0.7253], ["Ti", 0.6572, 0.1185, 0.4501], ["Ti", 0.8503, 0.6234, 0.908], ["Ti", 0.1271, 0.4971, 0.8753], ["O", 0.2247, 0.6698, 0.3535], ["O", 0.1289, 0.8836, 0.77], ["O", 0.2334, 0.9277, 0.5586], ["O", 0.162, 0.9223, 0.1353], ["O", 0.4523, 0.5528, 0.4411], ["O", 0.6294, 0.1134, 0.1962], ["O", 0.4499, 0.3063, 0.2776], ["O", 0.7546, 0.4472, 0.4248], ["O", 0.0871, 0.4502, 0.1701], ["O", 0.7313, 0.746, 0.403], ["O", 0.4696, 0.4856, 0.93], ["O", 0.1756, 0.3498, 0.9289], ["O", 0.3214, 0.735, 0.1371], ["O", 0.7802, 0.1529, 0.5602], ["Ti", 0.3985, 0.6076, 0.006], ["O", 0.134, 0.511, 0.522], ["O", 0.7355, 0.5446, 0.8272], ["O", 0.566, 0.1905, 0.5835], ["O", 0.5904, 0.8622, 0.2275], ["O", 0.2681, 0.4586, 0.3129], ["O", 0.5183, 0.6426, 0.7224], ["O", 0.3059, 0.9139, 0.3441], ["O", 0.9023, 0.5912, 0.5632], ["O", 0.6563, 0.5873, 0.5679], ["O", 0.674, 0.9722, 0.9893], ["O", 0.4058, 0.5251, 0.149], ["O", 0.2354, 0.2512, 0.19], ["O", 0.4186, 0.9835, 0.1026], ["O", 0.8766, 0.8971, 0.7033], ["Ti", 0.6281, 0.8619, 0.3809], ["Ti", 0.4661, 0.372, 0.1356], ["O", 0.8913, 0.5912, 0.3108], ["O", 0.8075, 0.1897, 0.0448], ["O", 0.2391, 0.5741, 0.9917], ["O", 0.3616, 0.8363, 0.758], ["Ti", 0.5029, 0.7821, 0.806], ["O", 0.34, 0.1587, 0.4358], ["Ti", 0.2316, 0.7611, 0.6933], ["Ti", 0.9143, 0.9905, 0.3409], ["Zr", 0.2171, 0.5795, 0.1883], ["Ti", 0.6375, 0.5085, 0.705], ["O", 0.4869, 0.7345, 0.9564], ["O", 0.0259, 0.0961, 0.7098], ["O", 0.9352, 0.1326, 0.26], ["O", 0.9604, 0.017, 0.4882], ["Ti", 0.8976, 0.0427, 0.6433], ["O", 0.9629, 0.6765, 0.7784], ["O", 0.5303, 0.0118, 0.4327], ["Zr", 0.3887, 0.2548, 0.6146], ["Ti", 0.2896, 0.5446, 0.4558], ["O", 0.0692, 0.1837, 0.0671]]}, "structure_after_r2scan": {"lattice_angstrom": [[11.034, 0.179, -0.008], [0.179, 11.203, -0.288], [-0.008, -0.288, 11.131]], "sites_fractional": [["Ti", 0.7471, 0.9225, 0.815], ["O", 0.4047, 0.0678, 0.6274], ["O", 0.235, 0.1026, 0.9125], ["Ti", 0.384, 0.9957, 0.4774], ["O", 0.9932, 0.76, 0.9848], ["O", 0.3849, 0.3219, 0.0251], ["O", 0.1113, 0.7382, 0.6035], ["O", 0.7769, 0.0817, 0.7492], ["O", 0.9589, 0.492, 0.9604], ["O", 0.6227, 0.2504, 0.8841], ["O", 0.8011, 0.6116, 0.077], ["O", 0.3341, 0.3875, 0.5122], ["O", 0.6084, 0.4037, 0.1062], ["O", 0.2663, 0.6597, 0.81], ["Zr", 0.152, 0.8306, 0.4515], ["Ti", 0.1459, 0.3531, 0.5558], ["Zr", 0.6972, 0.2617, 0.1784], ["O", 0.8924, 0.9183, 0.1675], ["Ti", 0.7678, 0.5811, 0.4605], ["Ti", 0.9059, 0.5255, 0.1758], ["O", 0.3856, 0.2338, 0.7898], ["Ti", 0.0329, 0.8072, 0.1348], ["Ti", 0.9891, 0.827, 0.8328], ["O", 0.6274, 0.8818, 0.7158], ["O", 0.3358, 0.6816, 0.573], ["O", 0.7958, 0.7738, 0.8679], ["O", 0.9174, 0.9692, 0.9118], ["Ti", 0.6902, 0.2228, 0.734], ["O", 0.867, 0.3606, 0.2096], ["O", 0.5381, 0.3753, 0.7095], ["O", 0.7198, 0.2153, 0.3563], ["O", 0.1571, 0.291, 0.3906], ["Ti", 0.5135, 0.6862, 0.5417], ["Ti", 0.038, 0.5937, 0.6324], ["O", 0.7938, 0.3278, 0.6822], ["Zr", 0.0445, 0.2812, 0.2419], ["O", 0.9803, 0.3338, 0.5148], ["O", 0.0243, 0.6533, 0.1829], ["O", 0.4723, 0.8383, 0.4712], ["Ti", 0.4779, 0.3303, 0.8783], ["Ti", 0.2584, 0.9229, 0.1762], ["O", 0.041, 0.849, 0.31], ["Ti", 0.8265, 0.3047, 0.5198], ["Ti", 0.2173, 0.2323, 0.0092], ["Ti", 0.5528, 0.9641, 0.0972], ["Zr", 0.9438, 0.0622, 0.0647], ["O", 0.0943, 0.4496, 0.7083], ["Ti", 0.322, 0.2817, 0.329], ["O", 0.2243, 0.2279, 0.6312], ["O", 0.761, 0.95, 0.3881], ["Zr", 0.2386, 0.0656, 0.7333], ["Ti", 0.682, 0.1019, 0.4503], ["Ti", 0.8449, 0.623, 0.9238], ["Ti", 0.0982, 0.4912, 0.8813], ["O", 0.2224, 0.6722, 0.359], ["O", 0.1369, 0.8798, 0.7935], ["O", 0.2461, 0.931, 0.5748], ["O", 0.1146, 0.9693, 0.1142], ["O", 0.4726, 0.5753, 0.429], ["O", 0.6012, 0.1015, 0.1529], ["O", 0.4806, 0.3059, 0.2665], ["O", 0.7431, 0.4228, 0.4485], ["O", 0.0779, 0.4463, 0.1931], ["O", 0.6643, 0.7216, 0.4398], ["O", 0.4645, 0.5062, 0.8828], ["O", 0.1646, 0.3443, 0.9111], ["O", 0.2189, 0.769, 0.1403], ["O", 0.8358, 0.1294, 0.5296], ["Ti", 0.3643, 0.6223, 0.9552], ["O", 0.1461, 0.5179, 0.5108], ["O", 0.7225, 0.5431, 0.8397], ["O", 0.6052, 0.1851, 0.5853], ["O", 0.5882, 0.8496, 0.2098], ["O", 0.3057, 0.4583, 0.2897], ["O", 0.5047, 0.688, 0.7316], ["O", 0.2726, 0.9379, 0.3454], ["O", 0.894, 0.6008, 0.5618], ["O", 0.6408, 0.5749, 0.5977], ["O", 0.6104, 0.936, 0.9366], ["O", 0.3874, 0.5716, 0.1163], ["O", 0.2442, 0.2292, 0.1905], ["O", 0.3874, 0.9781, 0.1017], ["O", 0.8911, 0.8828, 0.699], ["Ti", 0.6136, 0.8596, 0.367], ["Ti", 0.454, 0.4162, 0.1519], ["O", 0.8437, 0.5853, 0.3156], ["O", 0.803, 0.1692, 0.0666], ["O", 0.1984, 0.5679, 0.9949], ["O", 0.3648, 0.8972, 0.7744], ["Ti", 0.5062, 0.8342, 0.8262], ["O", 0.3697, 0.1622, 0.4317], ["Ti", 0.2569, 0.7744, 0.7106], ["Ti", 0.9241, 0.9734, 0.3353], ["Zr", 0.2026, 0.5821, 0.188], ["Ti", 0.5927, 0.5363, 0.7473], ["O", 0.4527, 0.755, 0.9608], ["O", 0.0552, 0.0897, 0.7052], ["O", 0.9634, 0.116, 0.2776], ["O", 0.0007, 0.9576, 0.4939], ["Ti", 0.9285, 0.0283, 0.6365], ["O", 0.9959, 0.6463, 0.7931], ["O", 0.5453, 0.0192, 0.4048], ["Zr", 0.417, 0.2536, 0.6073], ["Ti", 0.3068, 0.5537, 0.449], ["O", 0.0564, 0.2077, 0.0685]]}, "run_times": ["r²SCAN and HSE06 on the channel's crystal in our DFT code (8 atoms): 44 s on 16 vCPUs (Intel Xeon).", "melt and quench of the insulator on the channel with PET-MAD, 10 runs (224 atoms): 957 to 1,257 s each on 16 vCPUs (AMD EPYC).", "r²SCAN relaxation of the stack in our DFT code, 10 runs (224 atoms): 175 to 385 s each on 16 vCPUs (AMD EPYC, Intel Xeon).", "melt, quench and vibrations of the glass with PET-MAD, on its energy's gradient, 6 runs (105 atoms): 2,030 to 4,147 s each on 4 vCPUs (AMD EPYC, Intel Xeon).", "r²SCAN relaxation of the glass in our DFT code, 6 runs (105 atoms): 152 to 513 s each on 16 vCPUs (AMD EPYC, Intel Xeon).", "levels of the glass in our DFT code, once with HSE06 and twice with dielectric-dependent PBE0, 6 runs (105 atoms): 256 to 334 s each on 16 vCPUs (AMD EPYC)."]}